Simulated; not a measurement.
{"formula": "PtSnO4", "space_group": "P2/m", "property": "relaxed structure and formation energy", "method": {"name": "r²SCAN", "program": "our DFT code", "known_error": "On oxides and halides in our tests, it missed measured formation enthalpies by 0.07 eV per atom and volumes by 1% on average. Its competing phases and elements may have used any of our builds. Put on one zero, their energies agreed within 0.13 meV per atom in nine of ten, but about one magnetic run in fifty ended in another state."}, "notes": ["The values with spin–orbit coupling rest on a further run, with no atom moved. All the others leave it out. In our tests on six compounds, our DFT code and VASP differed by 0.01 eV per atom on average in the coupling's effect on the formation energy.", "The hull is built from a list of measured and predicted phases of these elements, in the same method. Most of those were relaxed by a learned potential and then loosely by DFT, which in a few left the potential's cell as it was.", "In our tests the cohesive energies of 22 transition metals missed by 0.4 eV per atom on average, and a compound carries its elements' errors in proportion.", "A label such as O1 counts that element's sites, in the structure's order.", "The formation energy is relative to fcc Pt, grey Sn and O₂ molecules."], "caution": "Some of these results are doubtful; see the notes after them.", "values": {"formation_energy_eV_per_atom": -1.22, "energy_above_hull_meV_per_atom": 27, "cohesive_energy_eV_per_atom": 4.6, "band_gap_eV": 0.38, "gap_is_direct": false, "least_direct_gap_eV": 0.46, "density_g_per_cm3": 9.1, "volume_Å3_per_atom": 11.49, "magnetic_order": "none", "formation_energy_with_spin_orbit_eV_per_atom": -1.235, "band_gap_with_spin_orbit_eV": 0.52, "least_direct_gap_with_spin_orbit_eV": 0.62, "dimensions_of_bonding": 3, "is_polar": false, "nearest_neighbours_Å": {"Pt–O": 1.99, "Sn–O": 2.05}, "neighbours": {"Pt": "6 O (2 at 1.99 and 4 at 2.02 Å) [PtO₆ octahedron, angles 75 to 105°]", "Sn": "6 O (4 at 2.05 and 2 at 2.07 Å) [SnO₆ octahedron, angles 77 to 103°]", "O1": "1 Pt at 1.99 Å and 2 Sn at 2.05 Å", "O2": "2 Pt at 2.02 Å and 1 Sn at 2.07 Å"}, "shortest_distances_of_other_pairs_Å": {"Pt–Pt": 3.2, "Sn–Sn": 3.2, "Pt–Sn": 3.64}, "lowest_mixture_of_other_formulas": [{"formula": "PtO2", "space_group": "Pnnm", "share_of_atoms": 0.5, "formation_energy_eV_per_atom": -0.625, "structure_is_from": "the Materials Project"}, {"formula": "SnO2", "space_group": "P4_2/mnm", "share_of_atoms": 0.5, "formation_energy_eV_per_atom": -1.869, "structure_is_from": "the Materials Project"}], "energy_above_that_mixture_meV_per_atom": 27}, "structure": {"cell": {"a": 4.622, "b": 3.197, "c": 4.666, "beta": 90.5}, "sites": [["Pt", "1a", 0, 0, 0], ["Sn", "1h", 0.5, 0.5, 0.5], ["O", "2m", 0.2951, 0, 0.3141], ["O", "2n", 0.1977, 0.5, 0.8252]], "relaxed_in": "r²SCAN", "before_relaxation": {"source": "a calculated one from the Open Quantum Materials Database", "space_group": "P2/m", "cell": {"a": 4.513, "b": 3.212, "c": 4.76, "beta": 90.33}, "sites": [["Pt", "1a", 0, 0, 0], ["Sn", "1h", 0.5, 0.5, 0.5], ["O", "2m", 0.2704, 0, 0.3356], ["O", "2n", 0.2246, 0.5, 0.8515]]}}, "notes_on_the_results": {"notes": ["DFT reaches this structure both by itself and after a learned potential has taken the relaxation's first steps. No distortion of lower symmetry was looked for, except any that an order of spins or orbitals brings, so the crystal may be unstable against one.", "With a gap as narrow as this crystal's, r²SCAN can put the wrong valley lowest, as it does in Ge.", "Through its 6 O, Pt shares edges with 2 Pt, and corners with 8 Sn. Through its 6 O, Sn shares edges with 2 Sn, and corners with 8 Pt.", "Another structure of this formula, one from OQMD in space group Cmmm, is level with the crystal, and has nearly the same volume.", "No moments survive from a start with parallel spins.", "The band gap is indirect, from the zone-boundary point k = (0, 0.5, 0) to the zone-boundary point k = (0.5, 0, −0.5). The least direct gap lies at the zone-boundary point k = (0.5, 0, −0.5). Here k is in the reciprocal axes of the conventional cell.", "In r²SCAN, a gap as narrow as this crystal's is often half the real one, or less."]}, "run_times": {"relaxation_and_ground_state": ["The learned potential PET-MAD, first guess at the structure, which DFT may not use (6 atoms): 10 s on 4 vCPUs (Intel Xeon).", "Our DFT code, r²SCAN single point, 5 runs (6 atoms): from 10 s (160 k-points) to 14 s (512 k-points) on 4 vCPUs (Intel Xeon), summing to 60 s.", "Our DFT code, r²SCAN relaxation, 2 runs (6 atoms): 13 s (128 k-points, 6 steps) and 21 s (280 k-points, 8 steps) on 4 vCPUs (Intel Xeon).", "Our DFT code, r²SCAN relaxation (6 atoms, 512 k-points, 4 steps): 5 s on 16 vCPUs (Intel Xeon).", "Our DFT code, r²SCAN single point with band energies, 2 runs (6 atoms, 300 k-points): 10 s (bands at 10 k-points) and 15 s (bands at 430 k-points) on 4 vCPUs (Intel Xeon).", "Our DFT code, r²SCAN+SOC single point with band energies (6 atoms, 160 k-points, bands at 13 k-points): 23 s on 4 vCPUs (Intel Xeon).", "Our DFT code, r²SCAN+SOC single point with band energies (6 atoms, 160 k-points, with a search for the band edges over many further k-points): 8 s on 16 vCPUs (Intel Xeon).", "Together these used 14 vCPU-minutes."]}}